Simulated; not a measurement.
{"material": "amorphous Ge₄₃Se₃₃Te₂₄", "family": "infrared chalcogenide glasses", "design": {"base": "Ge", "second": "Se", "second_percent": 33, "third": "Te", "third_percent": 24, "fourth": null, "fourth_percent": 0}, "nominal_atomic_percent": {"Ge": 43.0, "Se": 33.0, "Te": 24.0}, "method": "One cell of this glass, which learned potentials quenched from the melt and DFT then relaxed. One cell's values scatter about the glass's. The melts were cooled under a load, which was chosen to bring six trial glasses near their measured densities. So fast a quench leaves more disorder than a real glass has, and the composition may really crystallise or unmix. VASP then calculated the cells in r²SCAN+rVV10 at one k-point, without spin. A cell counts as relaxed if no force is over 0.15 eV/Å. A learned potential proposes how the ions follow a strain or a field, and directions in which it slides are pinned. That can leave one cell's modulus a fifth too high. The moduli are Voigt's averages, an upper bound. Neighbours are counted within 0.4 Å of the sum of their covalent radii but not across four-membered rings, and their means are over the atoms. The mean bond length averages each kind of bond's median. The formation energy is from the elements' crystals and molecules, whose runs had their own cutoff and k-meshes, with no correction. The electrons' responses are plain r²SCAN's. The spectrum is of independent electrons on a finer mesh, with the empty bands raised by HSE06's shift. Tauc's line is fitted where α is 100,000 to 400,000 per cm. The index is at 1550 nm, from that spectrum alone. The index leaves out the defects' absorption, below the Tauc gap or under 0.25 eV in r²SCAN. A nearly gapless cell's index can be a fifth from the others'.", "check_against_measurements": {"summary": "Against measurements on chalcogenide films and glasses, this method's mean error, and its root-mean-square error in a change, were: density 3% low and 4% (32 cases, and 1 with no value); Young's modulus 14% low and 20% (32 cases); index 7% high and 11% (18 cases); dielectric constant κ 4% high and 24% (8 cases, and 2 with no value); Tauc gap 22% low and 29% (27 cases). Over amorphous materials of all sorts, they were 1% high and 2% for 50 bond lengths, and 1% high and 13% for 53 coordination numbers. Between like materials the Tauc gap did no better than predicting no change. There were too few cases to judge dielectric constant κ. No formation energy or thermal conductivity was compared.", "properties": {"density": {"bar": "met", "least_change_taken_as_resolved": "10%"}, "Young's modulus": {"bar": "missed, with an error in a change of 20%, against a bar of 13% and 44% for predicting no change", "least_change_taken_as_resolved": "22%"}, "refractive index": {"bar": "missed, with an error in a change of 11%, against a bar of 3.5% and 22% for predicting no change", "least_change_taken_as_resolved": "13%"}, "mean bond length": {"bar": "missed, with an error in a change of 2.7% among films, against a bar of 2% and 22% for predicting no change", "least_change_taken_as_resolved": "4%"}, "mean coordination number": {"bar": "missed, with an error in a change of 13% (15% among films), against a bar of 10% and 69% for predicting no change", "least_change_taken_as_resolved": "17%"}}, "failed": {"Tauc gap, between like materials": "an error in a change of 29%, against a bar of 9% and 24% for predicting no change"}}, "atoms_in_the_cell": {"Ge": 43, "Se": 33, "Te": 24}, "density_g_per_cm3": 4.807, "youngs_modulus_gpa": 21.39, "mean_coordination": 2.9, "mean_bond_length_angstrom": 2.516, "formation_energy_ev_per_atom": -0.059, "bulk_modulus_gpa": 19.326, "shear_modulus_gpa": 8.13, "failures": [], "structure_from_the_learned_potential": {"cubic_cell_side_angstrom": 14.45, "positions_angstrom": {"Ge": [[9.11, 14.277, 0.875], [4.262, 5.291, 14.378], [4.217, 4.067, 3.367], [0.743, 11.913, 4.586], [13.608, 9.221, 2.59], [1.925, 5.073, 3.353], [11.054, 13.447, 10.856], [12.833, 4.006, 5.204], [0.16, 0.318, 12.686], [1.483, 3.777, 6.877], [7.757, 2.671, 10.306], [1.637, 4.215, 12.135], [9.425, 8.874, 13.696], [2.208, 6.963, 4.916], [10.529, 7.02, 4.434], [13.443, 9.541, 11.03], [2.5, 10.465, 10.674], [4.964, 4.705, 10.816], [8.316, 4.916, 9.281], [3.153, 0.186, 5.531], [11.622, 10.952, 4.685], [0.89, 13.43, 10.684], [6.596, 1.159, 3.905], [9.304, 1.805, 6.998], [10.871, 0.122, 4.076], [8.216, 8.464, 4.853], [1.01, 6.736, 0.408], [9.447, 6.313, 0.878], [10.088, 3.707, 12.784], [4.587, 7.58, 5.331], [14.094, 1.322, 9.119], [5.362, 13.437, 1.586], [2.635, 12.817, 0.119], [4.684, 10.923, 7.39], [4.375, 12.389, 5.377], [0.088, 8.168, 4.652], [9.918, 6.539, 10.314], [10.274, 14.172, 8.026], [5.582, 11.996, 12.397], [8.474, 9.873, 7.917], [11.265, 1.095, 0.657], [10.012, 10.144, 9.92], [8.661, 12.53, 13.589]], "Se": [[6.644, 11.558, 0.186], [0.834, 14.099, 5.526], [0.793, 3.263, 4.606], [11.252, 8.942, 2.932], [8.294, 4.972, 13.667], [5.825, 2.71, 11.685], [11.642, 3.342, 0.08], [1.9, 6.133, 7.121], [11.205, 7.383, 14.116], [11.658, 1.141, 9.67], [1.23, 0.422, 0.342], [4.026, 8.638, 7.445], [11.432, 4.981, 11.283], [0.743, 6.376, 12.548], [2.732, 4.406, 10.035], [9.195, 10.64, 5.729], [6.085, 5.744, 9.005], [5.038, 6.408, 12.465], [7.754, 7.741, 7.17], [1.041, 8.826, 9.803], [7.019, 0.958, 1.328], [3.234, 7.057, 1.185], [2.924, 3.374, 13.933], [10.479, 10.98, 13.773], [9.186, 1.651, 11.99], [12.562, 1.037, 2.661], [12.944, 6.547, 5.488], [10.171, 5.188, 2.811], [9.222, 1.794, 4.546], [6.772, 11.531, 8.317], [0.036, 8.889, 0.425], [0.082, 5.091, 1.825], [5.864, 9.005, 3.992]], "Te": [[9.798, 12.612, 2.727], [13.532, 3.763, 7.948], [5.355, 5.009, 5.551], [3.692, 1.374, 3.197], [3.046, 12.303, 8.878], [9.585, 4.431, 7.075], [12.107, 13.674, 6.141], [6.592, 12.832, 4.096], [14.021, 10.159, 6.292], [13.107, 12.058, 9.714], [7.722, 8.264, 1.091], [4.682, 9.64, 11.801], [7.8, 12.631, 11.132], [13.988, 2.693, 11.637], [4.111, 14.068, 12.717], [2.983, 11.002, 3.702], [6.996, 1.328, 8.219], [8.312, 8.438, 11.323], [11.665, 8.099, 9.051], [1.036, 11.489, 12.614], [13.664, 11.847, 2.486], [12.277, 13.786, 13.423], [3.251, 1.903, 7.544], [6.045, 4.415, 1.548]]}}, "structure_relaxed_by_dft": {"cubic_cell_side_angstrom": 14.481, "positions_angstrom": {"Ge": [[9.101, 0.135, 0.525], [4.257, 5.177, 14.48], [4.234, 4.112, 3.474], [0.699, 11.965, 4.701], [13.631, 9.228, 2.716], [1.939, 5.145, 3.383], [11.08, 13.642, 11.222], [12.863, 3.99, 5.295], [0.103, 0.199, 12.833], [1.519, 3.77, 6.911], [7.711, 2.508, 10.472], [1.596, 4.168, 12.249], [9.644, 8.89, 13.576], [2.161, 7.004, 4.992], [10.467, 7.078, 4.433], [13.392, 9.485, 10.853], [2.517, 10.461, 10.657], [4.962, 4.587, 10.963], [8.268, 4.785, 9.655], [3.159, 0.193, 5.615], [11.446, 11.051, 4.567], [0.79, 13.34, 10.788], [6.538, 1.275, 3.371], [9.225, 1.676, 7.156], [10.951, 0.372, 4.094], [8.054, 8.288, 4.735], [0.99, 6.739, 0.45], [9.587, 6.296, 0.807], [10.343, 3.886, 12.704], [4.505, 7.677, 5.332], [14.138, 1.257, 9.196], [5.272, 13.136, 1.455], [2.669, 12.577, 0.056], [4.718, 11.007, 7.393], [4.47, 12.474, 5.368], [0.008, 8.221, 4.839], [10.033, 6.566, 9.743], [10.372, 14.132, 8.131], [5.674, 11.889, 12.299], [8.511, 9.828, 7.737], [11.281, 1.785, 0.927], [10.165, 10.24, 9.649], [8.628, 12.417, 13.796]], "Se": [[6.476, 11.293, 0.113], [0.82, 14.202, 5.561], [0.805, 3.299, 4.655], [11.238, 8.992, 2.886], [8.442, 4.909, 13.703], [5.776, 2.585, 11.882], [12.07, 3.814, 14.366], [1.955, 6.1, 7.2], [11.37, 7.33, 14.092], [11.662, 1.167, 9.747], [1.328, 0.197, 0.374], [4.004, 8.728, 7.444], [11.511, 5.092, 11.035], [0.721, 6.351, 12.63], [2.72, 4.372, 10.177], [8.959, 10.544, 5.436], [6.019, 5.525, 9.108], [4.998, 6.329, 12.593], [7.707, 7.668, 7.11], [1.034, 8.927, 9.672], [6.659, 0.675, 0.89], [3.231, 6.979, 1.244], [2.854, 3.297, 14.069], [10.618, 11.004, 13.849], [9.323, 1.719, 12.167], [12.674, 1.588, 2.952], [12.938, 6.557, 5.585], [10.128, 5.209, 2.817], [9.204, 1.849, 4.718], [6.809, 11.402, 8.397], [0.171, 8.95, 0.59], [0.041, 5.151, 1.912], [5.756, 9.098, 3.95]], "Te": [[9.914, 13.011, 2.583], [13.64, 3.737, 8.063], [5.429, 5.121, 5.6], [3.696, 1.454, 3.285], [3.025, 12.398, 8.899], [9.448, 4.259, 7.333], [12.132, 13.784, 6.128], [6.647, 13.01, 3.966], [13.849, 10.272, 6.388], [13.007, 12.155, 9.861], [7.908, 8.285, 0.962], [4.764, 9.564, 11.547], [7.973, 12.635, 11.259], [14.054, 2.601, 11.7], [4.084, 13.872, 12.677], [2.946, 11.138, 3.727], [6.987, 0.996, 8.445], [8.599, 8.465, 11.179], [12.034, 8.473, 8.67], [0.995, 11.351, 12.627], [13.681, 11.853, 2.538], [12.21, 14.09, 13.714], [3.324, 1.936, 7.594], [6.078, 4.398, 1.65]]}}, "run_times": ["melt and quench on a learned NEP in LAMMPS, and an anneal on PET-MAD-S 1.6, 6 runs (100 atoms): 1,170 to 2,576 s each on 4 vCPUs (AMD EPYC).", "r²SCAN+rVV10 relaxation in VASP, 6 runs (100 atoms): 649 to 1,205 s each on 16 vCPUs (AMD EPYC, Intel Xeon).", "r²SCAN response to a field in VASP, 4 runs (100 atoms): 2,446 to 4,501 s each on 16 vCPUs (AMD EPYC).", "r²SCAN+rVV10 force constants in VASP, 4 runs (100 atoms): 623 to 1,078 s each on 16 vCPUs (AMD EPYC, Intel Xeon).", "r²SCAN+rVV10 elastic constants in VASP, 6 runs (100 atoms): 513 to 1,763 s each on 16 vCPUs (AMD EPYC, Intel Xeon).", "HSE06 levels in VASP, 4 runs (100 atoms): 218 to 398 s each on 16 vCPUs (AMD EPYC, Intel Xeon).", "r²SCAN optical spectrum in VASP, 4 runs (100 atoms): 503 to 778 s each on 16 vCPUs (AMD EPYC, Intel Xeon)."]}